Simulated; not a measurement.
{"material": "amorphous Fe₆₇P₁₈Si₁₀B₅", "nominal_atomic_percent": {"B": 5.0, "Fe": 67.0, "P": 18.0, "Si": 10.0}, "how_its_cells_were_made": "The learned potential PET-OMat-S 1.0 cooled 4 melts of about 100 atoms (starting temperature 2300 to 2500 K) at 63 to 69 K/ps, with its pressure corrected to DFT's, to 45% of their starting temperature, and then to 300 K in a few ps. VASP, in r²SCAN at one k-point, with collinear spin from a ferromagnetic start, then relaxed each glass's atoms and volume at 0 K. So fast a quench leaves more disorder than a real glass has, and the composition may really crystallise or unmix.", "cell": "Number 4 of 4. One cell's values scatter about the glass's.", "atoms_in_the_cell": {"B": 5, "Fe": 69, "P": 19, "Si": 10}, "structure": {"method": "A learned potential's quench, relaxed in r²SCAN by VASP.", "cubic_cell_side_angstrom": 10.614, "positions_angstrom": {"B": [[8.18, 0.87, 8.23], [9.04, 2.72, 1.93], [5.11, 10.45, 6.34], [7.01, 10.22, 3.48], [8.68, 2.06, 0.34]], "Fe": [[5.01, 8.48, 6.94], [9.11, 10.1, 3.66], [2.65, 7.29, 8.15], [2.82, 9.78, 6.83], [0.08, 7.34, 8.78], [4.48, 0.53, 8.18], [9.51, 2.23, 3.89], [0.59, 4.07, 5.86], [9.17, 7.49, 2.41], [1.12, 3.4, 8.37], [1.68, 0.86, 8.27], [0.63, 10.13, 5.4], [3.17, 2.48, 1.24], [1.82, 8.18, 4.4], [7.21, 8.2, 3.57], [4.64, 5.88, 6.45], [6.43, 7.27, 10.11], [4.1, 3.23, 3.72], [4.08, 1.58, 6.0], [7.07, 4.87, 5.78], [4.12, 8.96, 9.19], [5.02, 2.62, 10.12], [9.11, 8.42, 6.86], [5.28, 4.53, 1.71], [8.45, 5.55, 9.51], [0.26, 5.97, 4.11], [3.65, 4.81, 8.55], [9.15, 0.29, 6.55], [5.16, 5.3, 4.1], [3.01, 9.17, 0.69], [4.59, 7.75, 4.19], [5.96, 7.02, 1.99], [6.98, 9.56, 8.08], [3.86, 9.92, 4.75], [5.95, 4.88, 9.85], [9.96, 1.66, 9.13], [7.27, 9.32, 1.46], [7.64, 1.09, 2.12], [0.7, 2.89, 2.17], [2.71, 5.8, 4.54], [10.1, 0.9, 1.23], [5.41, 0.13, 0.14], [2.67, 4.64, 2.17], [8.7, 6.82, 5.15], [7.97, 0.32, 10.34], [9.47, 5.57, 7.07], [8.66, 2.75, 6.7], [6.65, 1.23, 6.73], [1.75, 7.05, 1.84], [0.91, 10.04, 10.15], [0.7, 7.04, 6.29], [3.85, 6.64, 0.13], [6.89, 9.57, 5.59], [7.81, 2.83, 9.18], [7.01, 6.95, 7.63], [2.01, 0.5, 1.8], [1.9, 1.64, 4.95], [9.49, 9.91, 8.89], [5.13, 9.9, 2.58], [7.13, 3.3, 3.49], [10.2, 6.65, 0.39], [5.53, 3.3, 7.63], [0.52, 9.12, 2.38], [7.29, 3.44, 0.93], [5.77, 1.14, 4.25], [9.99, 3.65, 0.14], [9.15, 4.63, 2.46], [3.3, 3.88, 6.0], [5.45, 1.93, 1.88]], "P": [[6.36, 1.18, 9.02], [1.79, 7.68, 10.26], [3.66, 1.12, 3.31], [0.5, 5.18, 1.8], [3.88, 6.45, 2.49], [10.21, 8.26, 4.46], [5.61, 3.27, 5.37], [1.89, 5.26, 7.28], [3.6, 4.33, 0.06], [7.42, 4.59, 7.88], [7.88, 1.05, 4.78], [0.31, 1.92, 6.71], [4.88, 6.73, 8.61], [10.56, 5.14, 9.14], [0.44, 0.7, 3.37], [5.14, 8.58, 0.67], [3.15, 7.62, 5.96], [2.9, 9.01, 2.8], [1.85, 3.73, 4.07]], "Si": [[9.11, 4.42, 4.79], [7.69, 5.84, 0.99], [1.25, 2.06, 10.51], [6.42, 7.11, 5.44], [8.45, 7.91, 9.32], [9.48, 9.24, 0.66], [3.17, 0.62, 10.18], [0.72, 9.29, 7.68], [3.32, 2.55, 8.09], [7.4, 5.76, 3.43]]}}, "density": {"method": "The volume that VASP's r²SCAN gave after the learned potential's quench.", "known_error": "Against 31 measured amorphous metals it was 3% high on average, and its root-mean-square error in a change was 9%.", "g_per_cm3": 6.63}}